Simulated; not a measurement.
{"formula": "C12H16Br2MnN8", "space_group": "C2/c", "property": "orbital make-up of the electronic states", "method": {"name": "r²SCAN+rVV10, with Löwdin's projections of the states", "program": "our DFT code", "known_error": "In our tests on 61 crystals, our DFT code and VASP agreed within 0.05 eV on a centre and 1 point on a share nine times in ten, but another choice of orbitals often changes a share by 10 to 60% of itself, and typically moves a centre by 0.1 eV, or by 0.3 for an early metal's d and 0.7 for a metal's p."}, "notes": ["Our DFT code projects the states on free atoms' orbitals, made orthogonal by Löwdin's method, and our own script averages over energy, so counts and shares are approximate.", "A shell's centre is the mean energy of the middle 80% of its filled states, over all its element's atoms, and its marks are the means around their 10% and 90% points. Its count includes its share of the bonds, so a formally empty shell has one too.", "Energies are from the valence-band top, and states are counted down to −12 eV. A shell may have gaps between its marks, so its centre is a mean and needn't be a level. Weight in a distant band can pull a mark far out, and the centre too.", "The shares of the highest filled and the lowest empty state are means over any states that are degenerate with them. Those within 0.3 eV can differ, since a flatter band nearby can outweigh that state.", "The rest of the states lies in shells that aren't named, such as most elements' outer s, or in no orbital, as between the atoms. Most metals' empty p shells aren't projected on, so their neighbours' counts and shares take in part of that weight.", "These states are calculated without spin–orbit coupling, which would split Br 4p.", "The remaining notes are on the crystal's structure and ground state.", "Without a U, the gap in r²SCAN+rVV10 of a compound with moments on an open d shell can be several times too narrow.", "r²SCAN+rVV10 can choose the wrong magnetic order, or give one to a crystal that really has none."], "caution": "Some of these results are doubtful; see the notes after them.", "values": {"filled_shells": {"Mn 3d": {"electrons_per_atom": 5.2, "centre_eV": -2.1, "lower_mark_eV": -4.2, "upper_mark_eV": -0.2}, "C 2p": {"electrons_per_atom": 2.9, "centre_eV": -5.88, "lower_mark_eV": -10.7, "upper_mark_eV": -2.1}, "N 2p": {"electrons_per_atom": 3.4, "centre_eV": -6.44, "lower_mark_eV": -11.3, "upper_mark_eV": -2.2}, "H 1s": {"electrons_per_atom": 0.6, "centre_eV": -8.08, "lower_mark_eV": -11.5, "upper_mark_eV": -5.7}, "Br 4p": {"electrons_per_atom": 5.7, "centre_eV": -2.31, "lower_mark_eV": -3.0, "upper_mark_eV": -1.6}}, "shares_within_0.3_eV_of_the_valence_band_top_percent": {"Mn 3d": 63, "N 2p": 21, "C 2p": 3, "H 1s": 1, "the rest": 12}, "shares_within_0.3_eV_of_the_conduction_band_bottom_percent": {"Mn 3d": 38, "C 2p": 35, "N 2p": 23, "the rest": 4}, "shares_of_the_highest_filled_state_percent": {"Mn 3d": 62, "N 2p": 21, "C 2p": 3, "Br 4p": 1, "H 1s": 1, "the rest": 12}, "shares_of_the_lowest_empty_state_percent": {"Mn 3d": 36, "C 2p": 33, "N 2p": 27, "the rest": 4}, "other_spins_edge_below_the_valence_band_top_eV": 1.6, "other_spins_edge_above_the_conduction_band_bottom_eV": 0.64, "top_and_bottom_have_opposite_spins": true}, "structure": {"cell": {"a": 14.191, "b": 9.292, "c": 14.403, "beta": 119.65}, "sites": [["Mn", "4a", 0, 0, 0], ["C", "8f", 0.0463, 0.323, 0.4392], ["C", "8f", 0.0981, 0.3911, 0.3901], ["C", "8f", 0.1463, 0.2808, 0.364], ["C", "8f", 0.178, 0.445, 0.7082], ["C", "8f", 0.2289, 0.46, 0.1733], ["C", "8f", 0.2462, 0.081, 0.1845], ["N", "8f", 0.0613, 0.1807, 0.4433], ["N", "8f", 0.1222, 0.1581, 0.397], ["N", "8f", 0.1549, 0.0074, 0.1552], ["N", "8f", 0.1718, 0.0654, 0.7428], ["H", "8f", -0.0017, 0.3676, 0.4713], ["H", "8f", 0.0989, 0.5045, 0.3746], ["H", "8f", 0.0976, 0.4005, 0.6632], ["H", "8f", 0.1108, 0.1272, 0.7392], ["H", "8f", 0.1425, 0.0551, 0.3914], ["H", "8f", 0.1948, 0.2801, 0.3254], ["H", "8f", 0.2029, 0.4087, 0.097], ["H", "8f", 0.2471, 0.3527, 0.8735], ["Br", "8f", 0.081, 0.1902, 0.9128]], "relaxed_in": "r²SCAN+rVV10", "starting_structure": "a measured one from the Crystallography Open Database"}, "ground_state": {"method": "r²SCAN+rVV10", "program": "our DFT code", "energy_above_hull_meV_per_atom": 218, "magnetic_order": "ferromagnetic", "kind_of_order_is_decided_in_this_method": false}, "notes_on_the_results": {"notes": ["What a shell has below the lowest energy that is counted, as in the 2s bands of N, O and F, is left out, so its count can be short. That limit may run through a band here, so the marks and centres of C 2p, N 2p and H 1s may depend on it.", "The remaining notes are on the crystal's structure and ground state.", "Its volume ends 6% smaller than in the measured structure from which it began. The calculation leaves out thermal and zero-point expansion.", "The magnetic order is undecided, since the lowest states are too close to rank with confidence. The spins lie 7.2 Å or more apart and hardly couple, so they would be paramagnetic at all but the lowest temperatures.", "The gap depends on the order: in r²SCAN+rVV10 and on the same k-points, another state, with opposed spins and no net moment, has a gap that is 0.08 eV wider."]}, "run_times": {"this_property": ["Our DFT code, r²SCAN+rVV10 single point with density of states (78 atoms, 4×4×4 k-mesh, 8×8×8 k-mesh for the density of states, spin-polarised): 16 min on 16 vCPUs (Intel Xeon)."]}}